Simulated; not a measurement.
{"formula": "SrHCl", "space_group": "P4/nmm", "property": "Seebeck coefficient against doping and temperature", "of": {"carriers": "electrons"}, "method": {"name": "Boltzmann equation at a constant relaxation time, on r²SCAN's bands with spin–orbit coupling", "program": "The DFT code and BoltzTraP2 26.3.1", "known_error": "In our only tests with gaps over 1 eV in r²SCAN, on three oxides and TiCoSb, whose gaps reach 2.2 eV, it fell short of all 14 measured coefficients, typically by a third."}, "notes": ["BoltzTraP2 interpolated the bands from 84 k-points that symmetry leaves distinct, and misses further points near the edges by about 1 meV.", "Each mass is that of one parabolic band with as many electrons and the same conductivity or Seebeck coefficient.", "The values without an axis are for grains of all orientations side by side.", "While one sign of carrier conducts, the coefficient depends on how the relaxation time changes with energy, and not on its length. The second set of values has scattering in proportion to the density of states, which in doped crystals missed measurements by more, nearly always falling short, and sometimes had the wrong sign.", "The highest power factor is sought among the dopings of 10¹⁷ to 10²¹ per cm³ that give the coefficient the carriers' own sign, and leave the Fermi level within 0.5 eV of the gap.", "Doping only moves the Fermi level in the static crystal's bands, which is crude at 10²¹ per cm³. Phonon drag and polarons are left out, and whether the crystal can be so doped or so heated isn't calculated.", "The remaining notes are on the crystal's structure and ground state.", "The gap in r²SCAN is typically 20 to 30% too narrow, by our tests."], "caution": "Some of these results are doubtful; see the notes after them.", "structure": {"origin_choice": 2, "cell": {"a": 4.103, "c": 6.979}, "sites": [["Sr", "2c", 0.25, 0.25, 0.202], ["H", "2a", 0.75, 0.25, 0], ["Cl", "2c", 0.25, 0.25, 0.6489]], "relaxed_in": "r²SCAN", "starting_structure": "a measured one from the Crystallography Open Database"}, "values": {"net_doping_per_cm3": [1e+18, 1e+19, 1e+20, 1e+21], "seebeck_coefficient_microvolt_per_K": {"300 K": [-419, -227, -76, null], "600 K": [-509, -313, -135, null], "900 K": [-563, -366, -180, null]}, "seebeck_coefficient_with_scattering_by_density_of_states_microvolt_per_K": {"300 K": [-370, -184, -51, null], "600 K": [-461, -266, -97, null], "900 K": [-512, -316, -135, null]}, "seebeck_coefficient_by_axis_microvolt_per_K": {"a": {"300 K": [-420, -228, -77, null], "600 K": [-510, -314, -137, null], "900 K": [-565, -368, -182, null]}, "c": {"300 K": [-418, -226, -74, null], "600 K": [-505, -309, -130, null], "900 K": [-555, -358, -171, null]}}, "conductivity_over_relaxation_time_1e18_per_ohm_m_s": {"300 K": [0.051, 0.51, 5.0, null], "600 K": [0.05, 0.5, 4.9, null], "900 K": [0.049, 0.49, 4.8, null]}, "conductivity_over_relaxation_time_by_axis_1e18_per_ohm_m_s": {"a": {"300 K": [0.058, 0.58, 5.7, null], "600 K": [0.057, 0.57, 5.6, null], "900 K": [0.056, 0.56, 5.6, null]}, "c": {"300 K": [0.036, 0.36, 3.4, null], "600 K": [0.035, 0.34, 3.3, null], "900 K": [0.033, 0.33, 3.2, null]}}, "fermi_level_above_the_conduction_band_bottom_eV": {"300 K": [-0.06, 0.01, 0.13, null], "600 K": [-0.18, -0.05, 0.12, null], "900 K": [-0.31, -0.13, 0.09, null]}, "conductivity_mass_in_electron_masses": {"300 K": [0.55, 0.56, 0.57, null], "600 K": [0.57, 0.57, 0.58, null], "900 K": [0.58, 0.58, 0.59, null]}, "seebeck_mass_in_electron_masses": {"300 K": [0.56, 0.56, 0.57, null], "600 K": [0.56, 0.56, 0.57, null], "900 K": [0.57, 0.57, 0.58, null]}, "highest_power_factor_over_relaxation_time_1e10_W_per_m_K2_s": {"300 K": 3.2, "600 K": 8.9, "900 K": 16}, "doping_at_that_power_factor_per_cm3": {"300 K": 4e+19, "600 K": 1e+20, "900 K": 2e+20}, "seebeck_coefficient_at_that_power_factor_microvolt_per_K": {"300 K": -129, "600 K": -135, "900 K": -130}, "gap_of_these_bands_eV": 4.42}, "ground_state": {"method": "r²SCAN", "program": "dft", "energy_above_hull_meV_per_atom": 0, "magnetic_order": "none"}, "notes_on_the_results": {"notes": ["The bands have a gap of 4.42 eV, against a gap of 4.42 eV without spin–orbit coupling.", "Within 0.3 eV of their bottom, the conduction bands have minima at Z (one valley). Valleys with a barrier of under 15 meV between them count as one.", "A null Seebeck coefficient at one doping is where the Fermi level would lie over 0.5 eV beyond the gap, which wasn't calculated."]}, "run_times": {"this_property": ["r²SCAN+SOC single point with band energies (6 atoms, 72 k-points, bands at 50 k-points): 7 s on 16 vCPUs (Intel Xeon).", "r²SCAN+SOC single point with band energies, 2 runs (6 atoms, 72 k-points): 13 s (bands at 17 k-points) and 21 s (bands at 45 k-points) on 4 vCPUs (Intel Xeon).", "BoltzTraP2, band interpolation and Boltzmann transport (6 atoms, 4 bands, 84 irreducible k-points): 5 s on 4 vCPUs (AMD EPYC).", "BoltzTraP2, band interpolation and search for valleys (6 atoms, 4 bands, 84 irreducible k-points): 3 s on 4 vCPUs (AMD EPYC).", "Together these used 4.7 vCPU-minutes."]}}